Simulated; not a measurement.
{"material": "amorphous Fe₄₉Co₂₀Al₁₆B₁₅", "nominal_atomic_percent": {"Al": 16.0, "B": 15.0, "Co": 20.0, "Fe": 49.0}, "how_its_cells_were_made": "The learned potential PET-OMat-S 1.0 cooled 4 melts of about 100 atoms (starting temperature 2500 to 2700 K) at 68 to 74 K/ps, with its pressure corrected to DFT's, to 45% of their starting temperature, and then to 300 K in a few ps. VASP, in r²SCAN at one k-point, with collinear spin from a ferromagnetic start, then relaxed each glass's atoms and volume at 0 K. So fast a quench leaves more disorder than a real glass has, and the composition may really crystallise or unmix.", "cell": "Number 1 of 4. One cell's values scatter about the glass's.", "atoms_in_the_cell": {"Al": 16, "B": 15, "Co": 19, "Fe": 48}, "structure": {"method": "A learned potential's quench, relaxed in r²SCAN by VASP.", "cubic_cell_side_angstrom": 10.269, "positions_angstrom": {"Al": [[3.57, 5.1, 3.46], [3.47, 6.95, 8.09], [6.92, 1.97, 4.83], [9.51, 2.98, 10.02], [7.42, 8.31, 7.09], [3.23, 2.57, 7.25], [5.07, 4.42, 7.99], [0.99, 3.61, 6.54], [7.31, 3.89, 6.5], [1.48, 8.85, 8.5], [2.31, 8.09, 6.1], [2.36, 1.3, 3.16], [5.55, 1.7, 9.32], [3.29, 2.87, 10.06], [4.88, 9.55, 8.74], [2.19, 6.87, 1.88]], "B": [[10.14, 5.65, 5.9], [9.27, 1.19, 1.11], [9.86, 9.82, 4.2], [8.15, 3.13, 3.29], [1.95, 10.14, 0.5], [2.55, 7.83, 3.91], [1.83, 3.4, 2.24], [7.51, 4.57, 0.19], [5.6, 5.99, 4.0], [10.09, 10.25, 5.92], [4.69, 9.42, 2.11], [8.62, 8.69, 3.72], [0.7, 4.64, 8.81], [5.41, 2.19, 1.3], [2.13, 1.52, 5.46]], "Co": [[0.96, 4.37, 0.6], [9.38, 4.38, 7.61], [1.48, 6.15, 4.8], [9.45, 7.8, 9.18], [4.08, 1.84, 4.89], [7.29, 5.5, 8.46], [8.12, 1.0, 9.65], [1.19, 2.64, 8.74], [1.2, 0.77, 7.13], [8.31, 6.12, 6.35], [3.09, 4.85, 1.16], [7.57, 6.71, 0.24], [5.55, 2.16, 6.86], [2.81, 0.66, 9.03], [9.35, 5.44, 9.7], [4.06, 6.85, 4.97], [9.88, 6.65, 1.39], [6.4, 0.3, 1.05], [3.79, 2.91, 2.29]], "Fe": [[5.18, 1.01, 3.05], [6.61, 9.34, 3.08], [5.82, 10.23, 5.64], [6.04, 5.56, 1.8], [7.49, 2.57, 1.23], [8.65, 9.16, 1.28], [8.59, 4.76, 2.0], [5.01, 3.99, 5.24], [3.94, 0.63, 0.82], [7.32, 4.99, 4.25], [9.53, 4.01, 4.73], [9.86, 8.04, 5.9], [5.46, 3.97, 0.21], [6.03, 3.42, 2.96], [7.44, 9.11, 9.45], [9.3, 1.92, 7.29], [4.87, 8.33, 6.58], [0.88, 6.36, 7.49], [0.1, 1.65, 4.74], [5.85, 7.3, 8.7], [7.35, 3.2, 8.83], [3.34, 8.5, 0.22], [0.36, 0.13, 2.28], [1.59, 9.85, 4.7], [4.62, 7.42, 2.69], [7.61, 7.2, 2.57], [5.94, 6.11, 6.31], [8.15, 10.04, 5.31], [2.57, 9.25, 2.36], [0.47, 8.08, 3.26], [3.07, 5.11, 6.25], [0.73, 8.52, 0.66], [4.09, 9.33, 4.28], [7.2, 0.7, 7.53], [2.7, 4.72, 8.68], [9.27, 6.43, 4.08], [6.75, 7.74, 4.77], [1.55, 6.52, 9.78], [5.88, 8.21, 0.81], [3.5, 0.13, 6.64], [1.38, 1.84, 0.88], [2.05, 3.41, 4.4], [9.33, 9.73, 7.76], [4.39, 6.23, 10.26], [0.15, 0.43, 9.66], [10.04, 2.75, 2.48], [0.78, 5.04, 2.89], [8.34, 0.9, 3.04]]}}, "density": {"method": "The volume that VASP's r²SCAN gave after the learned potential's quench.", "known_error": "Against 31 measured amorphous metals it was 3% high on average, and its root-mean-square error in a change was 9%.", "g_per_cm3": 6.74}}